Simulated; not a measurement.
{"formula": "Tl3La2USe6", "space_group": "C2/m", "property": "band gap", "method": {"name": "HSE06, without phonons or spin–orbit coupling", "program": "dft", "known_error": "We have no test on such magnets, and in our tests on four magnetic dioxides of actinides HSE06 missed the measured gap by 0.3 eV on average."}, "notes": ["Whether the gap is direct is judged in the zone of the magnetic cell, which is twice as large as the crystal's primitive cell and folds its bands.", "Spin–orbit coupling, which is left out, splits a partly filled f shell, and may change this gap markedly.", "The remaining notes are on the crystal's structure and ground state.", "A partly filled 5f shell has several states in r²SCAN, and a calculation can end in one that is up to 0.1 eV per atom above the lowest, with another gap and another ranking of the magnetic orders.", "The ground state's moments on uranium are the spins alone, without the orbital moments that spin–orbit coupling brings. The real moments on uranium, and their order, may be quite different, or they may vanish.", "r²SCAN puts the filled 5f levels of uranium too high and the empty ones too low, so the real gap may be much wider than r²SCAN's.", "r²SCAN+rVV10 can choose the wrong magnetic order, or give one to a crystal that really has none."], "caution": "The crystal's structure or ground state is in some doubt; see the notes after the results.", "values": {"band_gap_eV": 1.6, "gap_type": "indirect, but nearly direct", "least_direct_gap_eV": 1.61, "band_gap_with_spin_orbit_eV": null}, "structure": {"cell": {"a": 7.524, "b": 13.029, "c": 8.036, "beta": 108.18}, "sites": [["Tl", "2a", 0, 0, 0], ["Tl", "4g", 0, 0.3324, 0], ["La", "4h", 0, 0.1666, 0.5], ["U", "2d", 0, 0.5, 0.5], ["Se", "4i", 0.2449, 0, 0.7151], ["Se", "8j", 0.2345, 0.3366, 0.7131]], "relaxed_in": "r²SCAN+rVV10", "starting_structure": "a calculated one from the Alexandria database"}, "ground_state": {"method": "r²SCAN+rVV10", "program": "dft", "energy_above_hull_meV_per_atom": 19, "band_gap_eV": 0.82, "band_gap_with_spin_orbit_eV": 0.73, "magnetic_order": "antiferromagnetic"}, "notes_on_the_results": {"notes": ["HSE06 with spin–orbit coupling isn't set up here for magnets. The change that the coupling makes in r²SCAN+rVV10 would leave a gap of 1.50 eV, but what it does to this partly filled shell there needn't hold in HSE06.", "The remaining notes are on the crystal's structure and ground state.", "The ground state's band edges weren't searched for again with spin–orbit coupling, so its gap with that may be too wide."]}, "run_times": {"this_property": ["HSE06 single point with band energies, 2 runs (24 atoms, 12 k-points, bands at 9 k-points, spin-polarised): 37 to 88 min each on 32 vCPUs.", "PBEsol+U single point, with its SCF unconverged (24 atoms, 4 k-points, spin-polarised): 11 min on 4 vCPUs (AMD EPYC).", "PBEsol+U single point, 2 runs (24 atoms, 4 k-points, spin-polarised): 18 s to 13 min each on 4 vCPUs (AMD EPYC).", "PBEsol+U search for the lowest filling of the orbitals (24 atoms, 4 k-points, spin-polarised, light settings): 9.0 min on 4 vCPUs (AMD EPYC).", "Together these used 69 vCPU-hours."]}}